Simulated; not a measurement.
{"formula": "HgZnGeS4", "space_group": "I-4", "property": "refractive index and optical absorption", "method": {"name": "r²SCAN by independent particles, moved to HSE06's gap, without excitons, local fields, phonons or spin–orbit coupling", "program": "dft", "known_error": "In our tests on 54 crystals with direct gaps over 1.2 eV, it missed the refractive index measured below the gap by 3% on average, while Abbe numbers were about a quarter too high, and absorption near the edge was often only half the measured."}, "notes": ["If p, d or f levels of Hg form a band edge, spin–orbit coupling mixes them, which can shrink the spread between polarisations.", "The onsets share the error of HSE06's gap. In our tests on 150 semiconductors to which it gave 1 to 4 eV, HSE06 missed the measured gap by 0.3 eV on average, and was up to about 1 eV too narrow in ionic ones.", "The remaining notes are on the crystal's structure and ground state.", "The gap in r²SCAN is typically 20 to 30% too narrow, by our tests."], "structure": {"cell": {"a": 5.252, "c": 11.426}, "sites": [["Hg", "2a", 0, 0, 0], ["Zn", "2c", 0, 0.5, 0.25], ["Ge", "2d", 0, 0.5, 0.75], ["S", "8g", 0.2136, 0.2346, 0.6327]], "relaxed_in": "r²SCAN", "starting_structure": "a calculated one, made by putting other elements into a structure from the Materials Project or the Crystallography Open Database and relaxing it with the learned potential PET-OMat"}, "values": {"refractive_index_at_long_wavelengths": 2.49, "electronic_permittivity": 6.2, "refractive_index_at_589_nm": 2.69, "refractive_index_at_589_nm_by_polarisation": {"across c": 2.7, "along c": 2.67}, "birefringence_at_long_wavelengths": 0.005, "birefringence_at_589_nm": 0.032, "abbe_number": null, "onset_of_direct_absorption_at_1_per_μm_eV": 2.47, "onset_above_band_gap_eV": 0.06, "onset_of_direct_absorption_at_10_per_μm_eV": 3.24, "direct_absorption_at_589_nm_per_μm": 0, "efficiency_of_an_ideal_solar_cell_0.5_μm_thick_by_direct_absorption_percent": 12.5}, "ground_state": {"method": "r²SCAN", "program": "dft", "energy_above_hull_meV_per_atom": 30, "magnetic_order": "none"}, "notes_on_the_results": {"notes": ["Every transition is moved up by 0.63 eV, which makes the least direct gap 2.43 eV, as in HSE06. The band gap in HSE06 is 2.41 eV, and without phonons nothing is absorbed between the two.", "The transition across r²SCAN's least direct gap, at Γ, is allowed: its Kane energy 2|p|²/m is 4.47 eV, as a mean over polarisations (6.7 across c and 0.00 along c). That is summed over the 2 transitions within about 0.03 eV of the lowest.", "Some polarisation reaches 1 per μm at 2.45 eV, and at 2.81 eV all of them do, a spread of 0.36 eV. By axis, it is first reached at 2.45 eV across c and 2.81 eV along c.", "Up to 9 eV, the mean ε₂, smoothed by 0.1 eV, has peaks of 6.0 at 4.1 eV, 8.0 at 6.2 eV, 8.0 at 6.6 eV and 8.7 at 7.7 eV.", "The mean index rises by 0.2291 from 656 to 486 nm, for an Abbe number of 7.4, which doesn't count, since the crystal absorbs at or near those wavelengths.", "Sunlight (AM1.5G) offers 7.4 mA/cm² above the band gap of 2.41 eV, of which a film 500 nm thick on a mirror, with no reflection at its front, absorbs 6.5. With only the radiative loss of a perfect absorber with that gap, a film's efficiency would be 12.5%."]}, "run_times": {"this_property": ["HSE06 single point with band energies (7 atoms, 75 k-points, bands at 3 k-points): 16 s on 16 vCPUs (Intel Xeon).", "r²SCAN single point with independent-particle optics (7 atoms, 128 k-points, 66 bands, k·p interpolation between the k-points): 25 s on 4 vCPUs (AMD EPYC).", "r²SCAN single point with independent-particle optics (7 atoms, 128 k-points, 1 k-point for the optics, 13 empty bands): 11 s on 4 vCPUs (AMD EPYC).", "Together these used 6.7 vCPU-minutes."]}}